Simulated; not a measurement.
{"formula": "LiPd2Ge", "space_group": "Fm-3m", "property": "sound speeds, the Debye temperature, and rough estimates of the thermal conductivity", "method": {"name": "Christoffel's equation for sound, starting from the crystal as relaxed in BEEF-vdW", "program": "VASP 6.6.1", "run_in": "BEEF-vdW", "by_quantity": ["Debye temperature, longitudinal speed of sound, transverse speed of sound: BEEF-vdW, from the elastic constants"], "in_general": "The elastic constants, from strained cells in the ground state's own method, give the speeds and the Debye temperature. Cahill's model gives the conductivity of a glass, and Slack's formula a rough one for the crystal, with no scattering calculated and the anharmonicity guessed from Poisson's ratio. In our test on 51 measured crystals, with r²SCAN's elastic constants, Slack's was typically off by a factor of 2.6, either way. The ground state's own program gives the stresses. Our own scripts fit the elastic constants to them, and apply the published formulas."}, "structure": {"cell": {"a": 6.126}, "sites": [["Li", "4a", 0, 0, 0], ["Pd", "8c", 0.25, 0.25, 0.25], ["Ge", "4b", 0.5, 0.5, 0.5]], "relaxed_in": "BEEF-vdW", "starting_structure": "a calculated one from the Materials Project"}, "values": {"longitudinal_sound_speed_of_a_polycrystal_in_km/s": 4.25, "shear_sound_speed_of_a_polycrystal_in_km/s": 1.92, "Debye_mean_of_the_sound_speeds_in_km/s": 2.08, "highest_sound_speed_in_any_direction_in_km/s": 4.76, "lowest_sound_speed_in_any_direction_in_km/s": 1.15, "acoustic_impedance_of_a_polycrystal_in_MRayl": 35.9, "Debye_temperature_from_the_elastic_constants_in_K": 255, "least_lattice_thermal_conductivity_at_300_K_by_Cahill's_model_in_W/(m_K)": 0.71, "lattice_thermal_conductivity_at_300_K_by_Slack's_formula_in_W/(m_K)": null}, "notes_on_the_results": {"notes": ["Sound, from the elastic constants by VASP's BEEF-vdW: in a polycrystal 4.25 km/s lengthwise and 1.92 in shear, from a bulk modulus of 111 GPa, a shear modulus of 31.3 GPa and a density of 8.45 g/cm³. Its acoustic impedance is 35.9 MRayl.", "The three waves' speeds in km/s are 3.85, 2.68 and 2.68 along a. Over all directions they range from 1.15 to 4.76.", "Debye temperature: 255 K, from a mean speed of 2.08 km/s, which is over the single crystal's directions and weights the slowest waves most.", "Cahill's model gives 0.71 W/(m K) at 300 K for the conductivity that its lattice would have as a glass, which is roughly the least that it could have.", "In BEEF-vdW it is a metal, whose electrons carry and scatter heat, so Slack's estimate is left out."]}, "run_times": {"this_calculation": ["The learned potential PET-OMat, finite-difference Hessian to precondition DFT's relaxation, 2 runs (4 atoms): 10 to 12 s each on 4 vCPUs (Intel Xeon).", "VASP, BEEF-vdW relaxation in a fixed cell for the elastic constants, 2 runs (4 atoms, 17×17×17 k-mesh, 2 steps): 6.3 to 6.9 min each on 16 vCPUs (AMD EPYC).", "Together these used 3.5 vCPU-hours."]}}